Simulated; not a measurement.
{"material": "amorphous Al₅₅Ba₃₅B₁₀ oxide", "nominal_atomic_percent": {"Al": 23.66, "B": 4.3, "Ba": 15.05, "O": 56.99}, "how_its_cells_were_made": "The learned potential PET-MAD-S 1.6 cooled 6 melts of about 100 atoms (starting temperature 4000 to 4400 K) at 110 to 120 K/ps, with its pressure corrected to DFT's, to 45% of their starting temperature, and then to 300 K in a few ps. VASP, in r²SCAN+rVV10 without spin, then relaxed each glass's atoms and volume at 0 K. Springs kept the hot anions from pairing. So fast a quench leaves more disorder than a real glass has, and the composition may really crystallise or unmix.", "cell": "Number 5 of 6. One cell's values scatter about the glass's.", "atoms_in_the_cell": {"Al": 23, "B": 5, "Ba": 15, "O": 57}, "structure": {"method": "A learned potential's quench, last relaxed in r²SCAN+rVV10 by our DFT code.", "cubic_cell_side_angstrom": 11.366, "positions_angstrom": {"Al": [[10.36, 2.14, 10.83], [5.53, 7.08, 2.88], [0.97, 9.44, 2.6], [0.39, 0.95, 6.66], [2.96, 10.59, 11.0], [5.5, 10.61, 7.4], [0.14, 1.3, 4.05], [0.08, 9.5, 5.6], [0.39, 4.91, 10.31], [2.54, 0.48, 2.57], [6.02, 4.5, 9.51], [7.37, 2.24, 10.9], [9.41, 7.35, 5.29], [6.4, 2.18, 7.49], [5.03, 4.86, 6.55], [10.55, 11.28, 9.29], [9.09, 4.5, 9.32], [0.39, 0.24, 0.96], [3.16, 5.63, 8.55], [8.89, 1.88, 8.18], [9.33, 2.4, 2.28], [2.33, 10.4, 7.82], [6.41, 7.69, 6.0]], "B": [[8.08, 8.41, 2.96], [5.74, 11.36, 10.21], [3.02, 8.65, 1.75], [2.21, 3.32, 2.52], [7.28, 8.15, 0.62]], "Ba": [[3.02, 7.77, 5.81], [7.94, 5.27, 1.0], [8.4, 4.13, 5.25], [3.42, 2.21, 5.5], [0.67, 8.15, 10.49], [8.78, 10.53, 0.42], [5.44, 10.31, 2.21], [8.52, 11.06, 5.27], [0.0, 6.01, 2.86], [4.74, 8.25, 9.42], [0.42, 4.58, 6.98], [3.2, 5.72, 0.84], [2.58, 2.29, 10.14], [5.45, 2.99, 2.37], [8.61, 7.86, 8.61]], "O": [[9.77, 1.56, 3.75], [7.83, 2.08, 1.39], [4.41, 0.08, 10.58], [5.61, 5.49, 2.25], [7.56, 5.38, 9.4], [10.43, 5.67, 9.38], [5.56, 3.89, 5.2], [1.76, 7.95, 1.83], [7.26, 2.17, 9.03], [11.28, 11.25, 5.32], [0.55, 2.31, 5.57], [5.32, 6.6, 6.84], [6.39, 8.96, 0.08], [2.79, 9.92, 2.6], [5.68, 3.78, 7.86], [11.33, 9.88, 1.12], [10.37, 0.77, 7.72], [0.55, 8.69, 4.13], [1.67, 2.13, 3.1], [3.92, 9.88, 7.32], [0.77, 11.36, 2.89], [2.22, 0.39, 0.77], [3.31, 9.06, 0.35], [4.15, 7.89, 2.23], [7.07, 7.79, 2.06], [3.28, 4.81, 6.95], [7.95, 6.87, 6.12], [6.56, 9.33, 6.73], [8.45, 7.74, 0.11], [7.93, 1.81, 6.64], [6.62, 0.57, 11.08], [1.25, 9.42, 6.85], [9.87, 8.87, 6.04], [10.09, 9.66, 9.52], [8.91, 7.54, 3.57], [2.16, 10.18, 9.54], [0.6, 5.79, 0.38], [6.1, 3.53, 11.0], [8.04, 9.74, 2.99], [0.22, 0.59, 10.54], [1.92, 4.8, 9.41], [9.26, 1.05, 9.87], [2.09, 4.51, 3.16], [5.72, 7.85, 4.41], [4.09, 0.9, 3.26], [8.97, 3.39, 10.75], [10.52, 1.59, 1.17], [6.11, 10.68, 9.08], [2.65, 7.27, 8.38], [9.52, 3.52, 7.94], [0.21, 3.2, 10.28], [5.34, 0.92, 6.91], [10.48, 5.98, 5.4], [9.36, 4.1, 2.72], [4.59, 5.55, 9.64], [2.95, 3.17, 1.36], [1.92, 0.74, 7.47]]}}, "density": {"method": "The volume that VASP's r²SCAN+rVV10 gave after the learned potential's quench.", "known_error": "It was 4% from the measured density (root mean square) in 45 oxide glasses and dense films.", "g_per_cm3": 4.12}, "thermal_conductivity": {"method": "Calculated by the harmonic theory of Allen and Feldman, in r²SCAN+rVV10 without spin, by our plane-wave PAW DFT code. That relaxed the cell's atoms again at its volume, to 0.003 eV/Å, and found its force constants by perturbation theory, at 500 eV and Γ. They were interpolated to 4×4×4 wavevectors, with the long-ranged forces of the Born charges. A mode's diffusivity sums its couplings to the others by the heat flux, and we gave that sum's delta function a Gaussian's standard deviation of 1.2 meV, which is four spacings of the lower half of the modes. The modes have Bose–Einstein statistics, and the structure is frozen at every temperature. Anharmonicity, the long free paths of sound waves, any electrons' heat and a film's interfaces are left out.", "known_error": "It usually reads low, and it failed its check on films. For about 55 bulk oxide glasses at room temperature, it gave a median 0.8 of the measured value, and 0.65 to 1.1 for eight in ten. About a quarter of those were measured as diffusivities, which we multiplied by our own heat capacities. For 19 oxide and nitride films the median was 0.8 too, but that range was 0.5 to 1.6, and it predicted the changes between one laboratory's films no better than assuming none. In–Zn and In–Ga–Zn oxides read 0.45 to 0.75, and no oxide of Hf or Zr could be checked. Other temperatures are nearly unchecked, and the cold values can be much lower still, as Si₃N₄'s was at 100 K.", "at_300_k_w_per_m_k": 0.645, "along_x_y_and_z_at_300_k_w_per_m_k": [0.733, 0.549, 0.654], "by_temperature_w_per_m_k": {"100 K": 0.336, "150 K": 0.458, "200 K": 0.543, "250 K": 0.603, "300 K": 0.645, "400 K": 0.7, "500 K": 0.731, "600 K": 0.75}}, "dielectric_response": {"method": "Perturbation theory in r²SCAN+rVV10 by our DFT code, on a shifted 2×2×2 mesh, with the ions' part from the harmonic modes at Γ. One soft mode can dominate that part in a cell.", "known_error": "These weren't themselves checked against measurements. In 356 oxide cells both constants were a median 2% above those of a method in VASP, whose static constant erred by about 25% against measured oxides. That one was 1.6 to 1.8 times too high for five of nine films with much La or Zr, and only 0.4 to 0.6 of the four highest measured constants, those of Nb₂O₅, SrTa₂O₆, LaLuO₃ and a bismuth borate.", "electronic_dielectric_constant": 2.94, "static_dielectric_constant": 13.2, "mean_born_charges_e": {"Al": 2.57, "B": 2.1, "Ba": 2.62, "O": -1.91}}, "run_times": ["r²SCAN+rVV10 relaxation, perturbation theory with a field and Allen–Feldman sums in our DFT code (100 atoms): 463 s on 16 vCPUs (AMD EPYC)."]}